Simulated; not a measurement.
{"formula": "Sn2TeI2", "space_group": "R-3m", "property": "effective masses", "method": {"name": "r²SCAN+rVV10 without spin–orbit coupling or phonons, as the bare bands' conductivity masses, averaged over each edge's carriers at 300 K", "program": "The DFT code and BoltzTraP2 26.3.1", "known_error": "In our tests against HSE06 with spin–orbit coupling, r²SCAN's mean masses were 8% off for the electrons of 12 semiconductors and 13% off for the holes of nine, which were mostly too light."}, "notes": ["A carrier's mass is the harmonic mean over directions.", "The distance to the next band is the least at one k-point, among the states within 0.1 eV of the edge.", "Spin–orbit coupling on its heavy atoms can change the masses markedly.", "The remaining notes are on the crystal's structure and ground state.", "With spin–orbit coupling a gap in r²SCAN+rVV10 is usually too narrow, so it needn't be nearer the real one than the gap without."], "caution": "The crystal's structure or ground state is in some doubt; see the notes after the results.", "values": {"electron_mass_mₑ": 0.29, "electron_masses_by_direction_mₑ": {"in the ab plane": 0.21, "along c": 1.1}, "electron_density_of_states_mass_mₑ": 0.33, "effective_density_of_conduction_states_at_300_K_per_cm3": 4.8e+18, "conduction_bottom_at": "Γ", "distance_to_the_next_conduction_band_eV": 0.36, "hole_mass_mₑ": 0.3, "hole_masses_by_direction_mₑ": {"in the ab plane": 0.24, "along c": 0.62}, "hole_density_of_states_mass_mₑ": 0.3, "effective_density_of_valence_states_at_300_K_per_cm3": 4.2e+18, "valence_top_at": "Γ", "distance_to_the_next_valence_band_eV": 1.43}, "structure": {"cell": {"a": 4.474, "c": 32.076}, "sites": [["Sn", "6c", 0, 0, 0.3907], ["Te", "3a", 0, 0, 0], ["I", "6c", 0, 0, 0.2178]], "relaxed_in": "r²SCAN+rVV10", "starting_structure": "a calculated one, made by putting other elements into a structure from the Materials Project or the Crystallography Open Database and relaxing it with the learned potential PET-OMat"}, "ground_state": {"method": "r²SCAN+rVV10", "program": "dft", "energy_above_hull_meV_per_atom": 13, "magnetic_order": "none"}, "notes_on_the_results": {"notes": ["The remaining notes are on the crystal's structure and ground state.", "At its size, the gap in r²SCAN+rVV10 is typically 20 to 40% too narrow, by our tests, and can be under half the real one."]}, "run_times": {"this_property": ["r²SCAN+rVV10 single point with band energies, 4 runs (5 atoms, 50 k-points): from 10 s (bands at 48 k-points) to 15 s (bands at 128 k-points) on 4 vCPUs (Intel Xeon), summing to 51 s.", "r²SCAN+rVV10 single point with band energies, 2 runs (5 atoms, 50 k-points, bands at 320 k-points): 7 s each on 16 vCPUs (AMD EPYC).", "BoltzTraP2, band interpolation and Boltzmann transport (5 atoms, 4 bands, 344 irreducible k-points): 16 s on 4 vCPUs (AMD EPYC).", "Together these used 8.2 vCPU-minutes."]}}